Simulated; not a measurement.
{"formula": "BaYBS4", "space_group": "P2_1/m", "property": "Bader charges", "method": {"name": "r²SCAN, with Bader's analysis of the density", "program": "our DFT code", "known_error": "In our tests on over 100 crystals, our DFT code's and VASP's mean charges of an element differed by 0.01 e in the median, and by about 0.3 e at most, in perchlorates, where our DFT code's match a calculation with all the electrons."}, "notes": ["A Bader charge is not an oxidation state: in a salt it's usually smaller, and in an alloy it also counts how the atoms share the space.", "Our own script averages the atoms' charges, and gives any maximum of the density on a bond between two like atoms of a non-metal or metalloid to those atoms.", "The remaining notes are on the crystal's structure and ground state.", "The gap in r²SCAN is typically 20 to 30% too narrow, by our tests."], "values": {"mean_charges_e": {"Ba": 1.53, "Y": 2.05, "B": 1.6, "S": -1.29}, "mean_basin_volumes_Å3": {"Ba": 26.4, "Y": 14.5, "B": 3.7, "S": 27.7}}, "structure": {"cell": {"a": 6.126, "b": 6.415, "c": 8.344, "beta": 108.53}, "sites": [["Ba", "2e", 0.2181, 0.25, 0.4262], ["Y", "2e", 0.2715, 0.25, 0.9491], ["B", "2e", 0.7096, 0.25, 0.8168], ["S", "2e", 0.8937, 0.25, 0.0534], ["S", "2e", 0.8946, 0.25, 0.6628], ["S", "4f", 0.4916, 0.5098, 0.2249]], "relaxed_in": "r²SCAN", "starting_structure": "a calculated one from the Alexandria database"}, "ground_state": {"method": "r²SCAN", "program": "our DFT code", "energy_above_hull_meV_per_atom": 35, "magnetic_order": "none"}, "run_times": {"this_property": ["Our DFT code, r²SCAN single point with Bader charges (14 atoms, 120 k-points): 29 s on 4 vCPUs (AMD EPYC)."]}}